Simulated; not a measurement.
{"formula": "SrDy2O4", "space_group": "Pnma", "property": "phonon spectrum", "method": {"name": "harmonic phonons by finite displacements in r²SCAN", "program": "Our DFT code for the forces and phonopy 4.13 for the interpolation, with our own scripts for the force constants and sums", "known_error": "In our tests of r²SCAN on insulators without moments, the highest optical frequency at Γ, without any longitudinal shift, was typically 1.3% from the measured one (91 crystals) and the entropy at 298 K 1.2% (62), with nine in ten within about 6 and 4%, but one soft polar mode was 30% too low."}, "notes": ["The force constants are from frozen waves at 8 distinct wavevectors, on a superlattice that is at least 6 Å across.", "The LO–TO splitting is from Born charges and ε∞ found by perturbation theory in our DFT code with r²SCAN.", "The optical frequencies at Γ are without the shift of the longitudinal modes.", "On a superlattice under 10 Å across the displacements may be off by 5% or more, since it has few of the long waves on which they rest.", "The sums over the modes are given whether or not the crystal survives to each temperature, and leave out anharmonicity and thermal expansion.", "The sums also lack the part of the 4f electrons that are held in the core.", "An instability between the calculated wavevectors could be missed, as could a weak one to a uniform strain.", "The Debye temperature is that of a Debye spectrum with the same mean frequency, and can lie far from the usual one, which rests on the sound waves.", "The dispersion's lines are in the reciprocal axes of the conventional cell, and run from Γ up to the wave that doubles the primitive cell. A point with * is interpolated, which is least sure for the lowest branches, and can make a real mode imaginary. At ζ = 0 the longitudinal modes have their shift for that direction. On a superlattice under 10 Å across, a low mode with * can be off by half or more, as one was in our test of HfVGe.", "Wavevectors q are in the reciprocal axes of the conventional cell.", "Our tests of these vibrations against measurement had no crystal with a partly filled 4f shell in the core.", "The remaining notes are on the crystal's structure and ground state.", "Dy is calculated as trivalent, with its 4f electrons held in the core, so their moment and levels are left out. Its PAW file is pslibrary's, regenerated with an added f projector that was set by agreement with VASP.", "The gap in r²SCAN is usually too narrow, but the 4f levels that are left out, above all Pr's and Tb's, can really lie inside a wide gap, and make the real one narrower still."], "values": {"has_imaginary_modes": false, "highest_frequency_cm-1": 625, "optical_frequencies_at_gamma_cm-1": [59, 61, 63, 73, 75, 76, 76, 80, 84, 88, 89, 91, 92, 98, 99, 103, 107, 109, 112, 123, 125, 133, 143, 147, 149, 164, 165, 165, 182, 182, 189, 193, 197, 200, 207, 224, 237, 254, 264, 272, 274, 275, 280, 285, 286, 288, 293, 298, 313, 318, 318, 334, 344, 347, 351, 354, 369, 370, 371, 382, 386, 410, 417, 428, 429, 430, 431, 434, 436, 443, 471, 473, 479, 484, 541, 548, 557, 596, 602, 609, 619], "highest_longitudinal_frequency_at_gamma_cm-1": 625, "frequencies_at_zone_boundary_cm-1": {"q = (0, 0, 1/2)": [38, 38, 40, 40, 72, 72, 72, 72, 82, 82, 83, 83, 87, 87, 90, 90, 92, 92, 94, 94, 106, 106, 126, 126, 138, 138, 152, 152, 164, 164, 177, 177, 187, 187, 195, 195, 202, 202, 237, 237, 262, 262, 271, 271, 280, 280, 286, 286, 296, 296, 316, 316, 323, 323, 345, 345, 349, 349, 370, 370, 375, 375, 387, 387, 428, 428, 430, 430, 430, 430, 436, 436, 473, 473, 481, 481, 539, 539, 557, 557, 602, 602, 622, 622], "q = (1/2, 0, 0)": [44, 44, 44, 44, 68, 68, 73, 73, 77, 77, 81, 81, 86, 86, 92, 92, 95, 95, 105, 105, 107, 107, 126, 126, 137, 137, 152, 152, 162, 162, 173, 173, 185, 185, 200, 200, 206, 206, 224, 224, 257, 257, 275, 275, 285, 285, 286, 286, 302, 302, 311, 311, 343, 343, 346, 346, 347, 347, 370, 370, 377, 377, 396, 396, 405, 405, 428, 428, 430, 430, 435, 435, 470, 470, 481, 481, 545, 545, 560, 560, 600, 600, 614, 614], "q = (1/2, 0, 1/2)": [55, 55, 57, 57, 57, 57, 63, 63, 82, 82, 85, 85, 86, 86, 97, 97, 98, 98, 104, 104, 105, 105, 122, 122, 131, 131, 139, 139, 168, 168, 174, 174, 187, 187, 199, 199, 213, 213, 226, 226, 262, 262, 268, 268, 282, 282, 293, 293, 305, 305, 310, 310, 337, 337, 342, 342, 346, 346, 370, 370, 386, 386, 391, 391, 413, 413, 428, 428, 430, 430, 433, 433, 470, 470, 481, 481, 544, 544, 557, 557, 606, 606, 612, 612], "q = (0, 1/2, 0)": [84, 84, 92, 92, 94, 94, 96, 96, 113, 113, 116, 116, 123, 123, 129, 129, 130, 130, 134, 134, 153, 153, 158, 158, 171, 171, 181, 181, 186, 186, 204, 204, 207, 207, 211, 211, 217, 217, 221, 221, 269, 269, 279, 279, 296, 296, 297, 297, 327, 327, 331, 331, 341, 341, 361, 361, 363, 363, 381, 381, 388, 388, 395, 395, 400, 400, 417, 417, 425, 425, 436, 436, 450, 450, 457, 457, 537, 537, 541, 541, 549, 549, 554, 554], "q = (0, 1/2, 1/2)": [86, 86, 90, 90, 93, 93, 94, 94, 120, 120, 120, 120, 122, 122, 124, 124, 127, 127, 137, 137, 152, 152, 155, 155, 171, 171, 185, 185, 187, 187, 196, 196, 209, 209, 214, 214, 217, 217, 220, 220, 269, 269, 278, 278, 295, 295, 299, 299, 325, 325, 331, 331, 351, 351, 356, 356, 365, 365, 377, 377, 389, 389, 394, 394, 411, 411, 417, 417, 417, 417, 434, 434, 452, 452, 455, 455, 537, 537, 543, 543, 546, 546, 556, 556], "q = (1/2, 1/2, 0)": [86, 86, 86, 86, 97, 97, 97, 97, 111, 111, 111, 111, 127, 127, 127, 127, 136, 136, 136, 136, 156, 156, 156, 156, 175, 175, 175, 175, 192, 192, 192, 192, 213, 213, 213, 213, 218, 218, 218, 218, 272, 272, 272, 272, 305, 305, 305, 305, 327, 327, 327, 327, 340, 340, 340, 340, 380, 380, 380, 380, 396, 396, 396, 396, 403, 403, 403, 403, 437, 437, 437, 437, 448, 448, 448, 448, 540, 540, 540, 540, 552, 552, 552, 552], "q = (1/2, 1/2, 1/2)": [88, 88, 88, 88, 92, 92, 92, 92, 118, 118, 118, 118, 129, 129, 129, 129, 131, 131, 131, 131, 153, 153, 153, 153, 178, 178, 178, 178, 192, 192, 192, 192, 212, 212, 212, 212, 218, 218, 218, 218, 272, 272, 272, 272, 304, 304, 304, 304, 332, 332, 332, 332, 338, 338, 338, 338, 376, 376, 376, 376, 395, 395, 395, 395, 408, 408, 408, 408, 438, 438, 438, 438, 445, 445, 445, 445, 540, 540, 540, 540, 552, 552, 552, 552]}, "dispersion_cm-1": {"(ζ, 0, 0)": {"ζ = 0": [0, 0, 0, 59, 63, 67, 73, 75, 76, 76, 80, 85, 88, 89, 92, 92, 98, 99, 103, 107, 109, 112, 123, 125, 136, 143, 149, 164, 165, 165, 165, 182, 182, 189, 193, 197, 200, 207, 229, 237, 254, 264, 274, 275, 278, 280, 286, 288, 293, 298, 313, 318, 318, 334, 344, 347, 350, 354, 369, 370, 371, 382, 386, 406, 410, 417, 428, 429, 430, 431, 434, 436, 471, 471, 479, 484, 539, 548, 557, 562, 599, 602, 609, 619], "ζ = 1/4*": [23, 23, 39, 58, 60, 67, 71, 72, 74, 77, 83, 86, 88, 89, 90, 93, 97, 101, 101, 108, 109, 110, 118, 123, 141, 144, 150, 157, 157, 163, 174, 180, 183, 184, 196, 198, 200, 213, 219, 235, 255, 261, 274, 277, 278, 279, 289, 293, 294, 301, 311, 316, 328, 337, 345, 346, 350, 351, 369, 371, 375, 386, 387, 395, 408, 417, 428, 429, 430, 431, 433, 436, 471, 471, 479, 482, 541, 547, 558, 561, 599, 602, 610, 617], "ζ = 1/2": [44, 44, 44, 44, 68, 68, 73, 73, 77, 77, 81, 81, 86, 86, 92, 92, 95, 95, 105, 105, 107, 107, 126, 126, 137, 137, 152, 152, 162, 162, 173, 173, 185, 185, 200, 200, 206, 206, 224, 224, 257, 257, 275, 275, 285, 285, 286, 286, 302, 302, 311, 311, 343, 343, 346, 346, 347, 347, 370, 370, 377, 377, 396, 396, 405, 405, 428, 428, 430, 430, 435, 435, 470, 470, 481, 481, 545, 545, 560, 560, 600, 600, 614, 614]}, "(0, ζ, 0)": {"ζ = 0": [0, 0, 0, 59, 61, 63, 73, 75, 76, 76, 80, 85, 88, 89, 91, 92, 98, 99, 103, 107, 109, 112, 123, 125, 133, 143, 147, 149, 164, 165, 165, 182, 182, 189, 193, 197, 200, 207, 224, 237, 264, 272, 274, 275, 280, 285, 286, 288, 293, 298, 313, 318, 318, 334, 344, 346, 351, 354, 369, 370, 371, 382, 386, 410, 414, 417, 428, 429, 430, 434, 436, 443, 471, 473, 479, 484, 541, 548, 557, 566, 596, 602, 609, 619], "ζ = 1/4*": [62, 64, 76, 80, 86, 89, 89, 94, 100, 102, 112, 114, 117, 118, 124, 130, 133, 135, 138, 138, 143, 143, 153, 154, 155, 159, 163, 163, 167, 168, 170, 177, 181, 187, 192, 194, 196, 198, 220, 221, 273, 276, 282, 284, 285, 285, 315, 316, 332, 337, 340, 344, 348, 352, 352, 354, 359, 365, 366, 369, 376, 381, 396, 398, 406, 418, 418, 422, 427, 431, 441, 446, 447, 453, 462, 467, 523, 536, 538, 552, 566, 567, 569, 569], "ζ = 1/2": [84, 84, 92, 92, 94, 94, 96, 96, 113, 113, 116, 116, 123, 123, 129, 129, 130, 130, 134, 134, 153, 153, 158, 158, 171, 171, 181, 181, 186, 186, 204, 204, 207, 207, 211, 211, 217, 217, 221, 221, 269, 269, 279, 279, 296, 296, 297, 297, 327, 327, 331, 331, 341, 341, 361, 361, 363, 363, 381, 381, 388, 388, 395, 395, 400, 400, 417, 417, 425, 425, 436, 436, 450, 450, 457, 457, 537, 537, 541, 541, 549, 549, 554, 554]}, "(0, 0, ζ)": {"ζ = 0": [0, 0, 0, 59, 61, 63, 73, 75, 76, 76, 80, 85, 88, 89, 91, 92, 98, 99, 103, 107, 109, 112, 123, 129, 133, 143, 147, 149, 164, 165, 173, 182, 182, 189, 193, 197, 200, 207, 224, 237, 254, 264, 272, 274, 280, 285, 285, 288, 293, 298, 313, 318, 318, 334, 344, 347, 351, 354, 369, 370, 371, 382, 384, 386, 417, 428, 429, 430, 431, 434, 436, 443, 471, 473, 479, 484, 537, 541, 556, 557, 596, 609, 619, 625], "ζ = 1/4*": [20, 21, 37, 54, 54, 67, 70, 75, 80, 82, 83, 84, 88, 89, 89, 92, 94, 95, 102, 103, 108, 109, 121, 125, 136, 140, 150, 156, 158, 168, 175, 178, 186, 188, 194, 195, 199, 206, 230, 238, 256, 265, 270, 274, 277, 285, 286, 290, 292, 298, 314, 318, 320, 330, 343, 344, 346, 362, 366, 369, 371, 378, 386, 387, 422, 428, 429, 430, 431, 435, 435, 440, 471, 474, 479, 483, 537, 540, 557, 557, 598, 607, 620, 624], "ζ = 1/2": [38, 38, 40, 40, 72, 72, 72, 72, 82, 82, 83, 83, 87, 87, 90, 90, 92, 92, 94, 94, 106, 106, 126, 126, 138, 138, 152, 152, 164, 164, 177, 177, 187, 187, 195, 195, 202, 202, 237, 237, 262, 262, 271, 271, 280, 280, 286, 286, 296, 296, 316, 316, 323, 323, 345, 345, 349, 349, 370, 370, 375, 375, 387, 387, 428, 428, 430, 430, 430, 430, 436, 436, 473, 473, 481, 481, 539, 539, 557, 557, 602, 602, 622, 622]}}, "density_of_states": {"bin_width_cm-1": 40, "percent_of_modes": [0, 4, 15, 12, 11, 6, 3, 7, 9, 8, 8, 6, 0, 7, 2, 1]}, "mean_frequency_cm-1": 277, "mean_frequency_by_element_cm-1": {"Sr": 140, "Dy": 144, "O": 377}, "debye_temperature_of_the_mean_frequency_K": 531, "widest_gap_cm-1": 38, "branch_groups": [{"branches": 40, "range_cm-1": [0, 238], "kinetic_energy_percent": {"Dy": 57, "Sr": 30, "O": 14}}, {"branches": 36, "range_cm-1": [254, 484], "kinetic_energy_percent": {"O": 96}}, {"branches": 8, "range_cm-1": [522, 625], "kinetic_energy_percent": {"O": 97}}], "zero_point_energy_meV_per_atom": 51.5, "vibrational_free_energy_meV_per_atom": {"50 K": 51, "100 K": 49, "200 K": 37, "298 K": 16, "600 K": -88, "1000 K": -282}, "vibrational_entropy_J_per_K_mol_atoms": {"50 K": 1.9, "100 K": 6.8, "200 K": 16.6, "298 K": 24.3, "600 K": 40.2, "1000 K": 52.6}, "isochoric_heat_capacity_J_per_K_mol_atoms": {"50 K": 4.3, "100 K": 10.3, "200 K": 17.7, "298 K": 21.0, "600 K": 23.8, "1000 K": 24.5}, "isochoric_specific_heat_at_298_K_J_per_g_K": 0.308, "mean_on_site_force_constant_N_per_m": {"Sr": 116, "Dy": 249, "O": 146}, "rms_displacement_along_one_axis_at_298_K_Å": {"Sr": 0.08, "Dy": 0.064, "O": 0.081}, "rms_displacement_along_one_axis_at_0_K_Å": {"Sr": 0.04, "Dy": 0.03, "O": 0.057}, "rms_displacement_by_axis_at_298_K_Å": {"Sr": {"a": 0.081, "b": 0.078, "c": 0.081}, "Dy": {"a": 0.068, "b": 0.059, "c": 0.065}, "O": {"a": 0.087, "b": 0.074, "c": 0.081}}}, "structure": {"cell": {"a": 10.054, "b": 3.409, "c": 11.91}, "sites": [["Sr", "4c", 0.2479, 0.25, 0.1496], ["Dy", "4c", 0.0765, 0.25, 0.8892], ["Dy", "4c", 0.0782, 0.25, 0.3883], ["O", "4c", 0.0739, 0.25, 0.5778], ["O", "4c", 0.2879, 0.25, 0.8247], ["O", "4c", 0.3738, 0.25, 0.5195], ["O", "4c", 0.4861, 0.25, 0.2836]], "relaxed_in": "r²SCAN", "starting_structure": "a calculated one from the Materials Project"}, "ground_state": {"method": "r²SCAN", "program": "our DFT code", "energy_above_hull_meV_per_atom": 0, "magnetic_order_without_4f_moments": "none"}, "notes_on_the_results": {"notes": ["The zone's boundary is listed only where a wave doubles the cell. The softest mode there has 70% of its kinetic energy on Dy, 18% on Sr and 12% on O, and moves the atoms mostly along a."]}, "run_times": {"this_property": ["Our DFT code, r²SCAN single point (28 atoms, 32 k-points): 32 s on 4 vCPUs (AMD EPYC).", "Our DFT code, r²SCAN single point, 114 runs: from 8 s (28 atoms, 32 k-points) to 36 s (56 atoms, 16 k-points) on 16 vCPUs (AMD EPYC), summing to 40 min.", "Our DFT code, r²SCAN DFPT permittivity and Born charges with their ground state (28 atoms, 24 k-points, 160-point k-mesh for the field's response in a reduced basis): 6.8 min on 16 vCPUs (AMD EPYC).", "phonopy, phonon spectrum and thermal properties from given force constants (28 atoms): 4 s on 4 vCPUs (AMD EPYC).", "phonopy, phonon density of states from given force constants (28 atoms): 2 s on 4 vCPUs (AMD EPYC).", "phonopy, phonon dispersion from given force constants (28 atoms): 1 s on 4 vCPUs (AMD EPYC).", "Together these used 12 vCPU-hours."]}}